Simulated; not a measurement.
{"formula": "BiZnO2F", "space_group": "P4mm", "property": "Seebeck coefficient against doping and temperature", "of": {"carriers": "electrons"}, "method": {"name": "Boltzmann equation at a constant relaxation time, on HSE06's bands with spin–orbit coupling, as our own script fitted them to its levels and r²SCAN's", "program": "The DFT code and BoltzTraP2 26.3.1", "known_error": "In our only tests with gaps over 1 eV in r²SCAN, on three oxides and TiCoSb, whose gaps reach 2.2 eV, it fell short of all 14 measured coefficients, typically by a third."}, "notes": ["BoltzTraP2 interpolated the bands from 232 k-points that symmetry leaves distinct, and misses further points near the edges by about 1 meV.", "Each mass is that of one parabolic band with as many electrons and the same conductivity or Seebeck coefficient.", "The values without an axis are for grains of all orientations side by side.", "While one sign of carrier conducts, the coefficient depends on how the relaxation time changes with energy, and not on its length. The second set of values has scattering in proportion to the density of states, which in doped crystals missed measurements by more, nearly always falling short, and sometimes had the wrong sign.", "The highest power factor is sought among the dopings of 10¹⁷ to 10²¹ per cm³ that give the coefficient the carriers' own sign, and leave the Fermi level within 0.5 eV of the gap.", "Doping only moves the Fermi level in the static crystal's bands, which is crude at 10²¹ per cm³. Phonon drag and polarons are left out, and whether the crystal can be so doped or so heated isn't calculated.", "The remaining notes are on the crystal's structure and ground state.", "The gap of an oxide of Zn, Cd, In or tetravalent Sn in r²SCAN is often half the real one.", "With spin–orbit coupling a gap in r²SCAN is usually too narrow, so it needn't be nearer the real one than the gap without."], "caution": "Some of these results are doubtful; see the notes after them.", "structure": {"cell": {"a": 3.823, "c": 4.951}, "sites": [["Bi", "1a", 0, 0, 0], ["Zn", "1b", 0.5, 0.5, 0.3766], ["O", "2c", 0.5, 0, 0.2331], ["F", "1b", 0.5, 0.5, 0.7693]], "relaxed_in": "r²SCAN", "starting_structure": "a calculated one from the Open Quantum Materials Database"}, "values": {"net_doping_per_cm3": [1e+18, 1e+19, 1e+20, 1e+21], "seebeck_coefficient_microvolt_per_K": {"300 K": [-410, -215, -62, null], "600 K": [-489, -292, -114, null], "900 K": [-537, -340, -154, null]}, "seebeck_coefficient_with_scattering_by_density_of_states_microvolt_per_K": {"300 K": [-390, -194, -42, null], "600 K": [-457, -260, -83, null], "900 K": [-498, -301, -116, null]}, "seebeck_coefficient_by_axis_microvolt_per_K": {"a": {"300 K": [-416, -221, -65, null], "600 K": [-496, -298, -118, null], "900 K": [-544, -346, -158, null]}, "c": {"300 K": [-398, -203, -55, null], "600 K": [-474, -278, -103, null], "900 K": [-522, -325, -142, null]}}, "conductivity_over_relaxation_time_1e18_per_ohm_m_s": {"300 K": [0.049, 0.49, 5.6, null], "600 K": [0.052, 0.53, 5.6, null], "900 K": [0.054, 0.54, 5.6, null]}, "conductivity_over_relaxation_time_by_axis_1e18_per_ohm_m_s": {"a": {"300 K": [0.048, 0.5, 6.1, null], "600 K": [0.055, 0.55, 6.2, null], "900 K": [0.058, 0.59, 6.2, null]}, "c": {"300 K": [0.049, 0.49, 4.6, null], "600 K": [0.047, 0.47, 4.5, null], "900 K": [0.046, 0.45, 4.3, null]}}, "fermi_level_above_the_conduction_band_bottom_eV": {"300 K": [-0.06, 0.0, 0.16, null], "600 K": [-0.17, -0.05, 0.15, null], "900 K": [-0.3, -0.11, 0.12, null]}, "conductivity_mass_in_electron_masses": {"300 K": [0.58, 0.57, 0.5, null], "600 K": [0.54, 0.54, 0.5, null], "900 K": [0.52, 0.52, 0.51, null]}, "seebeck_mass_in_electron_masses": {"300 K": [0.52, 0.51, 0.46, null], "600 K": [0.48, 0.48, 0.46, null], "900 K": [0.47, 0.47, 0.46, null]}, "highest_power_factor_over_relaxation_time_1e10_W_per_m_K2_s": {"300 K": 2.6, "600 K": 7.4, "900 K": 13}, "doping_at_that_power_factor_per_cm3": {"300 K": 3e+19, "600 K": 8e+19, "900 K": 1e+20}, "seebeck_coefficient_at_that_power_factor_microvolt_per_K": {"300 K": -135, "600 K": -129, "900 K": -133}, "gap_of_these_bands_eV": 2.4}, "ground_state": {"method": "r²SCAN", "program": "dft", "energy_above_hull_meV_per_atom": 27, "magnetic_order": "none"}, "notes_on_the_results": {"notes": ["The bands are r²SCAN's, corrected by a fit to HSE06's own levels at 63 k-points. Near the edges the fit misses a point that is left out of it by about 3 meV, on average.", "The bands have a gap of 2.40 eV, against a gap of 1.34 eV in r²SCAN with spin–orbit coupling.", "Within 0.3 eV of their bottom, the conduction bands have minima at a point near k = (0.02, 0.02, 0.5) (one valley, in one spin–orbit branch). Here k is in the reciprocal axes of the conventional cell. Valleys with a barrier of under 15 meV between them count as one. Where the coupling parts the spins, a valley that is named for a point may lie beside it.", "A null Seebeck coefficient at one doping is where the Fermi level would lie over 0.5 eV beyond the gap, which wasn't calculated."]}, "run_times": {"this_property": ["r²SCAN+SOC single point with band energies, 6 runs (5 atoms, 150 k-points): from 10 s (bands at 4 k-points) to 17 s (bands at 60 k-points) on 4 vCPUs (Intel Xeon), summing to 77 s.", "r²SCAN+SOC single point with band energies (5 atoms, 150 k-points, bands at 111 k-points): 10 s on 16 vCPUs (Intel Xeon).", "Gaussian-process model of a hybrid's correction to the bands, 3 runs: 1 s each on 4 vCPUs (AMD EPYC), summing to 3 s.", "HSE06+SOC single point with band energies, 2 runs (5 atoms, 64 k-points, light settings): 21 s (bands at 28 k-points) and 33 s (bands at 20 k-points) on 16 vCPUs (Intel Xeon).", "BoltzTraP2, band interpolation and Boltzmann transport (5 atoms, 6 bands, 232 irreducible k-points): 14 s on 4 vCPUs (AMD EPYC).", "BoltzTraP2, band interpolation and search for valleys (5 atoms, 6 bands, 232 irreducible k-points): 12 s on 4 vCPUs (AMD EPYC).", "Together these used 24 vCPU-minutes."]}}